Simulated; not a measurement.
{"property": "binding energies and charge levels of a defect pair", "host": "crystalline InGaZnO₄, with Ga and Zn ordered in rows", "formula": "InGaZnO4", "space_group": "P2/m", "defect": "Hf on a site of In next to a vacancy of Ga", "symbol": "Hf_In–v_Ga", "method": "The defects' values and the gaps are calculated by DFT, and not measured. The main ones are the hybrid HSE06's, with PBE0's and r²SCAN's beside them where those were obtained. The program is the DFT code (and for some runs version 0.2.0), a plane-wave PAW code, at 420 eV, with one mean-value k-point in each supercell. In every functional the cell is held at r²SCAN's lattice, and the host's sites and the distances between them are r²SCAN's. At each charge r²SCAN relaxed many starts in the small cell (sites, bonds made or broken, spins and random moves), and the best of those in the main cell. HSE06 then relaxed the best few at the charges that might be stable, with further starts where a carrier might settle on one atom. PBE0, whose gap is wider, relaxed HSE06's lowest states again. Charged cells have Kumagai and Oba's correction (Phys. Rev. B 89, 195205), by our own code, with the static permittivity. Band edges are the perfect crystal's in the same functional, a hybrid's from a coarse mesh plus r²SCAN's change to a fine one, and they aren't shifted to the measured gap. As a check of the size, r²SCAN's lowest structures were relaxed again in the large cell. There is no spin–orbit coupling, dispersion term or vibrational energy. Each run's spin is collinear and fixed. Open shells with no net spin were tried only on dangling bonds in a covalent crystal, or where some moments had turned over by themselves. Holes on separate anions were mostly tried only with parallel spins, so their net spin is undecided.", "known_error": "Against 60 measured levels of pairs, most of them in Si and none a deep one in an oxide, this method's HSE06 missed by 0.09 eV on average and by at most 0.42, so close levels or spins may be in the wrong order, and 14 of the 60 came out metastable or at or beyond a band's edge. Against 18 measured binding energies HSE06 missed by 0.21 eV on average and by at most 0.74, nearly always binding too strongly. Other functionals' values weren't checked against measurements. Levels in wide-gap oxides and nitrides are probably less sure, since they move with the share of exact exchange. The large cell moved about 95% of r²SCAN's levels and bindings by 0.09 eV or less, though it tends to move a layered host's further. Searching 61 defects again, with three times the random moves, found a lower state in HSE06 for 5 of them, by 0.2 to 0.5 eV, and at 7 of 183 stable charges.", "definitions": "The two parts are nearest neighbours of their kinds of site, and an interstitial lies beside its partner or on an atom beside it. A binding energy is the separate parts' energy less the pair's, so it's positive where they attract. At a fixed charge the parts share it in the cheapest way that their counted states allow, which may leave a hole (h⁺) or an electron (e⁻) to the crystal. At a given Fermi level each has its own stable charge, and electrons come and go at that level. A neutral defect is the lowest of its neutral state and its charged ones with their carriers given to the crystal, at the band's edge or self-trapped. Each charge has the lowest sites, shape and spin that were found for it, so a level may join states on unlike sites. Levels are thermodynamic. Stable charges, structures and unlabelled values are HSE06's. A level at or just beyond an edge is of a localised state, and may lie inside the real gap, above all where HSE06's is too narrow. Another functional's values are for the same charges, from its own valence band, and may lie outside its own gap. They're left out where no such state was obtained in it, or its lowest isn't counted. A state isn't counted if a carrier has over 30% of its weight spread on the far half of the atoms, so shallow, hydrogen-like levels are missing, and such a donor or acceptor shows as charged across the gap. Nor is one in which the host breaks down at an extreme charge, by joining its anions with more holes than the parts bring or by further atoms leaving their sites, though most that have a milder charge's shape do count, as do most pairs with v_O at +2. Such states weren't searched in full. A state's energy is its cell's less the perfect cell's, with its electrons exchanged at the valence band's top and no reservoir for its atoms. Its nearest atoms are in Å from its middle. An atom's moment is the spin in its share of the cell, which can be a neighbour's dangling bond's. A small v is a vacancy.", "notes_with_values_in_HSE06_unless_they_name_another_method": ["Some of these results are doubtful; see the notes after them."], "band_gap_eV": {"HSE06": 2.98, "PBE0": 3.68, "r2SCAN": 1.78}, "binding_energies": {"at_fixed_charge": [{"reaction": "Hf_In(+1) + v_Ga(0) + 2 h⁺ → Hf_In–v_Ga(+3)", "doubt": "Undecided, since in HSE06 it would move by -1.3 eV with the rearranged states that aren't counted.", "binding_eV": {"HSE06": 1.27}}, {"reaction": "Hf_In(+1) + v_Ga(0) + h⁺ → Hf_In–v_Ga(+2)", "doubt": "Undecided, since in HSE06 it would move by -1.0 eV with the rearranged states that aren't counted.", "binding_eV": {"HSE06": 0.79}}, {"reaction": "Hf_In(+1) + v_Ga(0) → Hf_In–v_Ga(+1)", "binding_eV": {"HSE06": 0.17, "PBE0": 0.17, "r2SCAN": 0.31, "r2SCAN_in_the_large_cell": 0.34}}, {"reaction": "Hf_In(+1) + v_Ga(-2) → Hf_In–v_Ga(-1)", "binding_eV": {"HSE06": 0.9, "PBE0": 0.9, "r2SCAN": 0.83, "r2SCAN_in_the_large_cell": 0.82}}, {"reaction": "Hf_In(+1) + v_Ga(-3) → Hf_In–v_Ga(-2)", "binding_eV": {"HSE06": 1.11, "PBE0": 1.11, "r2SCAN": 1.13, "r2SCAN_in_the_large_cell": 1.09}}], "by_fermi_level_in_HSE06": [{"fermi_level": "the valence band's top", "reaction": "Hf_In(+1) + v_Ga(0) → Hf_In–v_Ga(+3) + 2 e⁻", "doubt": "Undecided, since in HSE06 it would move by -1.0 eV with the rearranged states that aren't counted.", "binding_eV": {"HSE06": 1.27}}, {"fermi_level": "mid-gap", "reaction": "Hf_In(+1) + v_Ga(0) + 3 e⁻ → Hf_In–v_Ga(-2)", "binding_eV": {"HSE06": 0.66}}, {"fermi_level": "the conduction band's bottom", "reaction": "Hf_In(+1) + v_Ga(-3) → Hf_In–v_Ga(-2)", "binding_eV": {"HSE06": 1.11}}], "between_neutral_defects_in_HSE06": {"binding_eV": {"HSE06": 1.65}, "with_their_carriers_in_the_crystal": ["Hf_In(+1)"]}}, "stable_charges_in_HSE06": [3, 2, 1, -1, -2], "charge_transition_levels": [{"transition": "(+3/+2)", "above_valence_band_eV": {"HSE06": 0.48, "PBE0": 0.87, "r2SCAN": -0.3, "r2SCAN_in_the_large_cell": -0.26}, "below_conduction_band_in_HSE06_eV": 2.5}, {"transition": "(+2/+1)", "above_valence_band_eV": {"HSE06": 0.62, "PBE0": 1.0, "r2SCAN": -0.03, "r2SCAN_in_the_large_cell": -0.16}, "below_conduction_band_in_HSE06_eV": 2.36}, {"transition": "(+1/-1)", "above_valence_band_eV": {"HSE06": 1.3, "PBE0": 1.68, "r2SCAN": 0.23, "r2SCAN_in_the_large_cell": 0.26}, "below_conduction_band_in_HSE06_eV": 1.69}, {"transition": "(-1/-2)", "above_valence_band_eV": {"HSE06": 1.39, "PBE0": 1.78, "r2SCAN": 0.69, "r2SCAN_in_the_large_cell": 0.71}, "below_conduction_band_in_HSE06_eV": 1.59}], "levels_of_metastable_charges_between": [{"transition": "(+1/0)", "above_valence_band_eV": {"HSE06": 1.5, "r2SCAN": 0.07}, "below_conduction_band_in_HSE06_eV": 1.48}, {"transition": "(0/-1)", "above_valence_band_eV": {"HSE06": 1.09, "r2SCAN": 0.4}, "below_conduction_band_in_HSE06_eV": 1.89}], "parts_alone": {"Hf_In": {"stable_charges_in_HSE06": [1], "charge_transition_levels": []}, "v_Ga": {"stable_charges_in_HSE06": [0, -3], "charge_transition_levels": [{"transition": "(0/-3)", "above_valence_band_eV": {"HSE06": 1.64, "PBE0": 2.03, "r2SCAN": 0.66, "r2SCAN_in_the_large_cell": 0.66}, "below_conduction_band_in_HSE06_eV": 1.34}], "levels_of_metastable_charges_between": [{"transition": "(0/-1)", "above_valence_band_eV": {"HSE06": 1.85, "PBE0": 2.24, "r2SCAN": 0.33, "r2SCAN_in_the_large_cell": 0.33}, "below_conduction_band_in_HSE06_eV": 1.13}, {"transition": "(-1/-2)", "above_valence_band_eV": {"HSE06": 1.47, "PBE0": 1.85, "r2SCAN": 0.66, "r2SCAN_in_the_large_cell": 0.66}, "below_conduction_band_in_HSE06_eV": 1.51}, {"transition": "(-2/-3)", "above_valence_band_eV": {"HSE06": 1.61, "PBE0": 2.0, "r2SCAN": 0.99, "r2SCAN_in_the_large_cell": 0.98}, "below_conduction_band_in_HSE06_eV": 1.37}]}}, "states": [{"method": "HSE06", "charge": 3, "stable_for_fermi_levels_eV": [0.0, 0.48], "net_spin_μB": 3, "structure": "One Hf lies 0.45 Å from a 6-fold site of In, with 7 O at 2.05 to 2.29 Å. A 5-fold site of Ga is empty, 4.07 Å from the Hf. Of the host's other atoms, these have drawn together: O–O from 2.91 to 1.30 Å. Its largest moments, in μB, are 0.85 on O, 0.84 on O, 0.49 on O and 0.46 on O.", "energy_eV": {"HSE06": -6336.27}, "of_which_Kumagai_Oba_correction_eV": 0.931, "nearest_atoms": ["Hf 0.92 0.53 1.74", "O 0.22 0.12 -1.29", "O -0.27 -0.12 -0.11", "O 2.58 1.50 2.43", "O 0.64 -1.46 2.23", "O -0.94 1.30 2.22", "O -0.88 -2.63 -1.85", "O -2.72 0.58 -1.87", "O 2.38 -0.42 0.46", "O 0.83 2.28 0.43", "O -0.91 -0.51 -4.03", "O 0.86 0.50 4.03"], "next_state_found": {"method": "HSE06", "higher_by_eV": {"HSE06": 0.01}, "net_spin_μB": 1, "structure": "One Hf lies 0.45 Å from a 6-fold site of In, with 7 O at 2.05 to 2.30 Å. A 5-fold site of Ga is empty, 4.07 Å from the Hf. Of the host's other atoms, these have drawn together: O–O from 2.91 to 1.30 Å. Its largest moments, in μB, are 0.85 on O, -0.84 on O, 0.48 on O and 0.46 on O. With opposed moments it may be a broken-symmetry stand-in, in which case the true spin state and the gaps to other spins may differ."}}, {"method": "HSE06", "charge": 2, "stable_for_fermi_levels_eV": [0.48, 0.62], "net_spin_μB": 0, "structure": "One Hf lies 0.43 Å from a 6-fold site of In, with 7 O at 2.05 to 2.30 Å. A 5-fold site of Ga is empty, 4.06 Å from the Hf. Of the host's other atoms, these have drawn together: O–O from 2.91 to 1.30 Å. Its largest moments, in μB, are -0.83 on O, 0.48 on O and 0.47 on O. With opposed moments it may be a broken-symmetry stand-in, in which case the true spin state and the gaps to other spins may differ.", "energy_eV": {"HSE06": -6335.788}, "of_which_Kumagai_Oba_correction_eV": 0.38, "nearest_atoms": ["Hf 0.92 0.53 1.73", "O 0.20 0.10 -1.28", "O -0.28 -0.12 -0.10", "O 2.58 1.49 2.43", "O 0.63 -1.46 2.23", "O -0.94 1.31 2.22", "O -2.75 0.59 -1.90", "O -0.91 -2.66 -2.02", "O 2.38 -0.43 0.45", "O 0.84 2.27 0.41", "O 0.86 0.50 4.03", "O -0.90 -0.46 -4.10", "Zn -0.96 -2.41 -4.04"], "next_state_found": {"method": "HSE06", "higher_by_eV": {"HSE06": 0.0}, "net_spin_μB": 2, "structure": "One Hf lies 0.43 Å from a 6-fold site of In, with 7 O at 2.05 to 2.30 Å. A 5-fold site of Ga is empty, 4.06 Å from the Hf. Of the host's other atoms, these have drawn together: O–O from 2.91 to 1.30 Å. Its largest moments, in μB, are 0.84 on O, 0.47 on O and 0.47 on O."}}, {"method": "HSE06", "charge": 1, "stable_for_fermi_levels_eV": [0.62, 1.3], "net_spin_μB": 1, "structure": "One Hf lies 0.47 Å from a 6-fold site of In, with 7 O at 1.97 to 2.43 Å. One O lies 0.85 Å from a 5-fold site of Ga, with 1 O at 1.33 Å. A 4-fold site of O is empty, 4.36 Å from the Hf and 2.02 Å from the O. Those two atoms are 3.78 Å apart. Its largest moments, in μB, are 0.70 on O and 0.22 on O.", "energy_eV": {"HSE06": -6335.168}, "of_which_Kumagai_Oba_correction_eV": 0.083, "nearest_atoms": ["Hf -0.38 -1.85 1.84", "O -0.81 0.84 -0.79", "O -2.09 1.19 -0.86", "O -0.45 0.08 1.43", "O -2.17 -2.81 1.36", "O 1.39 -2.85 1.27", "Zn 1.19 3.10 -0.66", "O -0.35 -2.09 -0.33", "Zn 3.07 -0.05 -0.65", "O 1.18 -0.98 3.23", "O -0.41 -3.63 3.35", "Ga 1.16 0.99 -3.41", "O -2.03 -0.96 3.40", "O 2.69 0.10 -2.77", "O 1.14 2.77 -2.78", "O -0.38 0.10 -3.14", "Ga -2.09 3.11 -0.70", "Zn -2.07 1.01 -3.39", "O 1.26 2.91 1.26", "O 2.88 0.11 1.26"], "next_state_found": {"method": "HSE06", "higher_by_eV": {"HSE06": 0.03}, "net_spin_μB": 1, "structure": "One Hf lies 0.43 Å from a 6-fold site of In, with 7 O at 2.05 to 2.31 Å. A 5-fold site of Ga is empty, 4.06 Å from the Hf. Of the host's other atoms, these have drawn together: O–O from 2.91 to 1.30 Å. Its largest moments, in μB, are 0.49 on O and 0.45 on O."}}, {"method": "HSE06", "charge": 0, "stable_for_fermi_levels_eV": null, "net_spin_μB": 2, "structure": "One Hf lies 0.53 Å from a 6-fold site of In, with 7 O at 1.99 to 2.43 Å. A 5-fold site of Ga is empty, 3.17 Å from the Hf. Its largest moments, in μB, are 0.88 on O and 0.83 on O.", "energy_eV": {"HSE06": -6333.663}, "of_which_Kumagai_Oba_correction_eV": 0}, {"method": "HSE06", "charge": -1, "stable_for_fermi_levels_eV": [1.3, 1.39], "net_spin_μB": 1, "structure": "One Hf lies 0.52 Å from a 6-fold site of In, with 7 O at 1.98 to 2.41 Å. A 5-fold site of Ga is empty, 3.17 Å from the Hf. Its largest moments, in μB, are 0.88 on O.", "energy_eV": {"HSE06": -6332.574}, "of_which_Kumagai_Oba_correction_eV": 0.183, "nearest_atoms": ["Hf -0.81 0.49 1.27", "O 0.84 -0.50 0.81", "O -2.55 -0.56 0.80", "O 2.61 0.56 -1.65", "O -0.81 2.53 0.73", "O -1.03 0.65 -0.90", "O 0.86 -2.68 -1.62", "O 0.67 1.40 2.71", "O -2.39 1.36 2.79", "O 0.84 -0.44 -3.68", "O -0.87 -1.35 2.83", "Zn 0.80 -2.39 -3.62"], "next_state_found": {"method": "HSE06", "higher_by_eV": {"HSE06": 0.11}, "net_spin_μB": 1, "structure": "One Hf lies 0.53 Å from a 6-fold site of In, with 7 O at 1.98 to 2.44 Å. A 5-fold site of Ga is empty, 3.17 Å from the Hf. Its largest moments, in μB, are 0.81 on O."}}, {"method": "HSE06", "charge": -2, "stable_for_fermi_levels_eV": [1.39, 2.98], "net_spin_μB": 0, "structure": "One Hf lies 0.53 Å from a 6-fold site of In, with 7 O at 1.97 to 2.43 Å. A 5-fold site of Ga is empty, 3.17 Å from the Hf.", "energy_eV": {"HSE06": -6331.182}, "of_which_Kumagai_Oba_correction_eV": 0.626, "nearest_atoms": ["Hf -0.82 0.49 1.27", "O 0.81 -0.52 0.82", "O -2.55 -0.57 0.80", "O -0.80 2.53 0.73", "O 2.63 0.56 -1.74", "O -1.05 0.66 -0.91", "O 0.86 -2.69 -1.64", "O 0.68 1.39 2.70", "O -2.38 1.36 2.79", "O -0.88 -1.36 2.84", "O 0.85 -0.45 -3.85", "Ga 2.45 0.45 -3.60", "Zn 0.82 -2.39 -3.62"], "next_state_found": {"method": "HSE06", "higher_by_eV": {"HSE06": 0.1}, "net_spin_μB": 0, "structure": "One Hf lies on a 6-fold site of In, with 6 O at 1.97 to 2.22 Å. A 5-fold site of Ga is empty, 3.52 Å from the Hf. Of the host's other atoms, these have drawn together: O–In from 3.38 to 2.41 Å."}}], "search": {"charges_tried": [-4, -3, -2, -1, 0, 1, 2, 3, 4], "r2SCAN_relaxations_in_the_small_cell": 518, "r2SCAN_relaxations_in_the_main_cell": 67, "HSE06_relaxations": 38}, "host_crystal": {"lattice": "relaxed in r²SCAN", "primitive_cell_Å": ["6.6339 0.0247 0.0277", "-1.6478 2.8541 0.0000", "1.6985 0.9806 8.6079"], "atoms_Å": ["Ga 1.6543 2.8578 0.0470", "In 1.6927 2.8800 5.5759", "Ga 0.0327 1.9216 2.4968", "O 1.6350 2.8467 2.2002", "O 0.0520 1.9327 0.3436", "O 6.6606 1.9428 4.4664", "O 5.0066 0.9878 6.7130", "Zn 1.6929 0.9774 8.5639", "In 5.0097 2.8923 5.5897", "Zn 3.3403 1.9285 2.5878", "O 5.0529 2.9173 2.3209", "O 3.2680 1.8868 0.2505", "O 3.3670 1.9440 4.5695", "O 1.6662 0.9620 6.5822"], "static_permittivity_in_r2SCAN_xx_yy_zz": [9.2, 9.1, 17.2], "supercells": {"small": {"atoms": 84, "nearest_image_Å": 9.9}, "main": {"atoms": 168, "nearest_image_Å": 13.2, "matrix": [[-2, -3, 1], [0, 3, -1], [-1, -3, -1]], "k_point": [0.147, 0.187, -0.292]}, "large": {"atoms": 336, "nearest_image_Å": 17.3}}}, "notes_on_the_results": {"notes_with_values_in_HSE06_unless_they_name_another_method": ["Hf_In–v_Ga(+3) is metastable: in r²SCAN the same atoms are 0.20 eV lower as another defect, which isn't counted and wasn't itself searched. There: One O lies 0.79 Å from a 5-fold site of Ga, with 1 O at 1.26 Å. One Hf lies 0.46 Å from a 6-fold site of In, with 7 O at 2.03 to 2.51 Å. A 4-fold site of O is empty, 1.68 Å from the O and 3.81 Å from the Hf. Those two atoms are 3.35 Å apart. Its largest moments, in μB, are 0.97 on O, 0.55 on O, 0.34 on O and 0.31 on O.", "Hf_In–v_Ga(+3) has another spin within 0.1 eV, so its spin is undecided.", "Hf_In–v_Ga(+3) has more bonds between the host's anions than at -2, so its further holes may be held by the rearranged host as much as by the defect.", "Hf_In–v_Ga(+2) is metastable: in r²SCAN the same atoms are 0.34 eV lower as another defect, which isn't counted and wasn't itself searched. There: One O lies 0.72 Å from a 5-fold site of Ga, with 2 O at 1.42 to 1.48 Å. One Hf lies 0.50 Å from a 6-fold site of In, with 7 O at 2.06 to 2.32 Å. A 4-fold site of O is empty, 1.99 Å from the O and 4.40 Å from the Hf. Those two atoms are 3.33 Å apart.", "Hf_In–v_Ga(+2) has another spin within 0.1 eV, so its spin is undecided.", "Hf_In–v_Ga(+2) has more bonds between the host's anions than at -2, so its further holes may be held by the rearranged host as much as by the defect.", "Hf_In–v_Ga(+1) has more of the host's atoms off their sites than at -2, so its further carriers may be held by the rearranged host as much as by the defect.", "In r²SCAN, at some Fermi levels, the atoms of Hf_In–v_Ga are lower as another defect of charge +2, which isn't counted. There: One O lies 0.72 Å from a 5-fold site of Ga, with 2 O at 1.42 to 1.48 Å. One Hf lies 0.50 Å from a 6-fold site of In, with 7 O at 2.06 to 2.32 Å. A 4-fold site of O is empty, 1.99 Å from the O and 4.40 Å from the Hf. Those two atoms are 3.33 Å apart.", "Hf_In–v_Ga(+2) has a state in which atoms of the host have joined or left their sites to take the further holes, which isn't counted. It would lie under the less positive charges for a Fermi level below 0.91 eV. The state that is given lies 0.29 eV above it.", "Hf_In–v_Ga(+4) has a state in which atoms of the host have joined or left their sites to take the further holes, which isn't counted. It would lie under the less positive charges for a Fermi level below 0.27 eV.", "v_Ga(0) has more of the host's atoms off their sites than at -3, so its further carriers may be held by the rearranged host as much as by the defect.", "v_Ga(-2) is metastable: in r²SCAN the same atoms are 0.20 eV lower as another defect, which isn't counted and wasn't itself searched. There: One Zn lies on a 5-fold site of Ga, with 5 O at 1.93 to 2.04 Å. A 5-fold site of Zn is empty, 3.12 Å from the Zn. Its largest moments, in μB, are 0.43 on O, 0.11 on O and 0.10 on Zn.", "In r²SCAN, at some Fermi levels, the atoms of v_Ga are lower as another defect of charge +1, which isn't counted. There: One O lies 0.59 Å from a 5-fold site of Ga, with 1 O at 1.28 Å. A 4-fold site of O is empty, 1.86 Å from the O. Its largest moments, in μB, are 0.96 on O, 0.43 on O, 0.23 on O and 0.23 on O.", "v_Ga(+1) has a state in which atoms of the host have joined or left their sites to take the further holes, which isn't counted. It would lie under the less positive charges for a Fermi level below 1.30 eV."]}, "run_times": ["search of many r²SCAN relaxations, four at a time, in the small cell, 14 runs (83 to 84 atoms): 552 to 3,836 s each on 16 vCPUs (AMD EPYC, Intel Xeon).", "r²SCAN relaxation, in the main cell, 68 runs: 80 to 601 s each on 8 vCPUs (AMD EPYC, Intel Xeon).", "HSE06 band edges, in the primitive cell (14 atoms): 20 s on 32 vCPUs (AMD EPYC).", "r²SCAN band edges, in the primitive cell, 2 runs (14 atoms): 8 to 75 s each on 32 vCPUs (AMD EPYC).", "HSE06 relaxation, in the main cell, 39 runs: 7 to 38 s each on one H100.", "r²SCAN relaxation, in the large cell: 64 s on 32 vCPUs (AMD EPYC).", "r²SCAN relaxation, in the large cell, 5 runs: 7 to 18 s each on one H100.", "PBE0 relaxation, in the main cell, 6 runs: 7 to 14 s each on one H100.", "PBE0 band edges, in the primitive cell (14 atoms): 19 s on 32 vCPUs (AMD EPYC)."]}